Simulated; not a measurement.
{"formula": "La4NiGa12", "space_group": "Im-3m", "property": "electric field gradients and quadrupole couplings", "method": {"name": "r²SCAN", "program": "dft", "known_error": "In our tests on 74 crystals, 83 quadrupole couplings of various elements lay typically 10% from the measured ones, and within 25% four times in five, though small ones can be far off."}, "caution": "Some of these results are doubtful; see the notes after them.", "values": {"sites": null}, "structure": {"cell": {"a": 8.861}, "sites": [["La", "8c", 0.25, 0.25, 0.25], ["Ni", "2a", 0, 0, 0], ["Ga", "12d", 0.25, 0, 0.5], ["Ga", "12e", 0.2909, 0, 0]], "relaxed_in": "r²SCAN", "starting_structure": "a guess, made by putting other elements into another crystal's structure, and relaxing or resizing it with learned potentials"}, "ground_state": {"method": "r²SCAN", "program": "dft", "energy_above_hull_meV_per_atom": 137, "magnetic_order": "none"}, "notes_on_the_results": {"notes": ["The gradients are for atoms at rest. Vzz is the tensor's principal value of largest size, in 10²¹ V/m², and η its asymmetry. C_Q is the size of eQVzz/h, for ⁶⁹Ga, which has spin 3/2 and Q = +171 mb (Stone, IAEA, INDC(NDS)-0833, 2021). A site's number counts its element's sites in the structure's order. None is given as a value, since a gradient at Ga didn't settle.", "At Ga1, Vzz = +6.33 along ⟨100⟩ and η = 0, so ⁶⁹Ga has C_Q = 26.2 MHz and its NQR line at 13.1 MHz.", "The gradient at Ga2 didn't settle, since its Vzz of about +0.37 changes by 0.10 on a coarser mesh of k-points.", "By Löwdin's projections, Ga1's p orbital along the axis of Vzz holds 0.56 electrons, and the two across it 0.69 each on average. These counts move charge from anions to cations, so they compare only between sites with like neighbours, and to about 0.03 electron. In our tests an imbalance of under 0.2 electron followed the gradient poorly.", "Vzz at other sites: La +6.11, Ni 0 by symmetry.", "At another element's site that isn't called unsure, a coarser mesh of k-points may change the gradient by up to a quarter, or by 0.04 × 10²¹ V/m² where it is small."]}, "run_times": {"this_property": ["r²SCAN single point with electric field gradients, 2 runs (17 atoms): 16 s (7×7×7 k-mesh) and 24 s (500 k-points) on 4 vCPUs (AMD EPYC).", "r²SCAN single point (17 atoms, 7×7×7 k-mesh): 20 s on 4 vCPUs (AMD EPYC).", "Together these used 4.0 vCPU-minutes."]}}